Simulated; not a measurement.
{"formula": "C5H12CuN2O4", "space_group": "P-1", "property": "Bader charges", "method": {"name": "r²SCAN+rVV10, with Bader's analysis of the density", "program": "our DFT code", "known_error": "In our tests on over 100 crystals, our DFT code's and VASP's mean charges of an element differed by 0.01 e in the median, and by about 0.3 e at most, in perchlorates, where our DFT code's match a calculation with all the electrons."}, "notes": ["Sites are numbered by element in the order of the structure's list, and are given only where an element's atoms differ by 0.05 e or more.", "A Bader charge is not an oxidation state: in a salt it's usually smaller, and in an alloy it also counts how the atoms share the space.", "Our own script averages the atoms' charges, and gives any maximum of the density on a bond between two like atoms of a non-metal or metalloid to those atoms.", "The remaining notes are on the crystal's structure and ground state.", "Without a U, the gap in r²SCAN+rVV10 of a compound with moments on an open d shell can be several times too narrow.", "r²SCAN+rVV10 can choose the wrong magnetic order, or give one to a crystal that really has none."], "values": {"mean_charges_e": {"N": -0.1, "H": 0.04, "Cu": 1.15, "C": 0.28, "O": -0.7}, "charges_of_unlike_sites_e": {"N1": 0.87, "N2": -1.07, "H1": 0.02, "H2": 0.04, "H3": 0.09, "H4": 0.06, "H5": 0.01, "H6": 0.02, "H7": 0.05, "H8": 0.05, "H9": 0.0, "H10": 0.03, "H11": 0.05, "H12": 0.05, "C1": 0.28, "C2": 0.3, "C3": 0.28, "C4": 0.52, "C5": 0.02, "O1": -0.62, "O2": -0.51, "O3": -0.55, "O4": -1.12}, "mean_basin_volumes_Å3": {"N": 7.0, "H": 6.0, "Cu": 11.4, "C": 8.0, "O": 14.3}}, "structure": {"cell": {"a": 6.071, "b": 8.205, "c": 8.159, "alpha": 103.33, "beta": 92.46, "gamma": 91.15}, "sites": [["N", "2i", 0.0532, 0.27, 0.1815], ["N", "2i", 0.2138, 0.6937, 0.305], ["H", "2i", 0.04, 0.4506, 0.6239], ["H", "2i", 0.0522, 0.2324, 0.5389], ["H", "2i", 0.1286, 0.3196, 0.7569], ["H", "2i", 0.1278, 0.8737, 0.1713], ["H", "2i", 0.1841, 0.9537, 0.3894], ["H", "2i", 0.2772, 0.1381, 0.935], ["H", "2i", 0.3296, 0.7691, 0.5609], ["H", "2i", 0.3239, 0.5496, 0.4711], ["H", "2i", 0.4118, 0.0911, 0.6515], ["H", "2i", 0.4497, 0.8351, 0.9734], ["H", "2i", 0.4698, 0.0466, 0.2369], ["H", "2i", 0.4682, 0.3207, 0.5827], ["Cu", "2i", 0.2972, 0.5193, 0.1], ["C", "2i", 0.0164, 0.3281, 0.6518], ["C", "2i", 0.2404, 0.8658, 0.2771], ["C", "2i", 0.3598, 0.6723, 0.4477], ["C", "2i", 0.4443, 0.1849, 0.9213], ["C", "2i", 0.4729, 0.9152, 0.2434], ["O", "2i", 0.0304, 0.3712, 0.0808], ["O", "2i", 0.0931, 0.8358, 0.82], ["O", "2i", 0.2236, 0.2867, 0.2744], ["O", "2i", 0.4382, 0.3584, 0.9247]], "relaxed_in": "r²SCAN+rVV10", "starting_structure": "a measured one from the Crystallography Open Database"}, "ground_state": {"method": "r²SCAN+rVV10", "program": "our DFT code", "energy_above_hull_meV_per_atom": 359, "magnetic_order": "antiferromagnetic"}, "run_times": {"this_property": ["Our DFT code, r²SCAN+rVV10 single point with Bader charges (96 atoms, 60 k-points, spin-polarised): 5.1 min on 16 vCPUs (AMD EPYC)."]}}